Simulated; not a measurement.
{"formula": "Sc2Pt2Al3Ge", "space_group": "Cm", "property": "relaxed structure and formation energy", "method": {"name": "r²SCAN", "program": "dft", "known_error": "On alloys and other crystals with few anions or none in our tests, it missed measured formation enthalpies by 0.05 eV per atom and volumes by 1.5% on average. Its competing phases and elements may have used any of our builds. Put on one zero, their energies agreed within 0.13 meV per atom in nine of ten, but about one magnetic run in fifty ended in another state."}, "notes": ["A learned potential took the relaxation's first steps, and DFT finished it. No distortion of lower symmetry was looked for, except any that an order of spins or orbitals brings, so the crystal may be unstable against one.", "The values with spin–orbit coupling rest on a further run, with no atom moved. All the others leave it out.", "The hull is built from a list of measured and predicted phases of these elements, in the same method. Most of those were relaxed by a learned potential and then loosely by DFT, which in a few left the potential's cell as it was.", "In our tests the cohesive energies of 22 transition metals missed by 0.4 eV per atom on average, and a compound carries its elements' errors in proportion.", "The states at the Fermi level are averaged over about 0.1 eV.", "A label such as Sc1 counts that element's sites, in the structure's order.", "The formation energy is relative to hcp Sc (ferromagnetic in r²SCAN, unlike the real metal; the moments lower that metal by about 40 meV per Sc atom), fcc Pt, fcc Al and diamond Ge.", "Our list of phases has no other structure of this formula, so none was compared."], "values": {"formation_energy_eV_per_atom": -1.005, "energy_above_hull_meV_per_atom": 59, "cohesive_energy_eV_per_atom": 5.26, "band_gap_eV": 0.0, "states_at_fermi_level_per_eV_per_atom": 0.24, "unenhanced_sommerfeld_coefficient_mJ_per_K2_per_mol_of_atoms": 0.56, "density_g_per_cm3": 7.7, "volume_Å3_per_atom": 17.07, "magnetic_order": "none", "formation_energy_with_spin_orbit_eV_per_atom": -0.999, "band_gap_with_spin_orbit_eV": 0.0, "states_at_fermi_level_with_spin_orbit_per_eV_per_atom": 0.25, "dimensions_of_bonding": 3, "is_polar": true, "nearest_neighbours_Å": {"Pt–Al": 2.49, "Pt–Ge": 2.57, "Sc–Pt": 2.74}, "neighbours": {"Sc1": "3 Pt (1 at 2.74 and 2 at 3.00 Å), 2 Ge at 2.90 Å, 8 Al at 2.98 to 3.25 Å and 2 Sc at 3.64 and 3.66 Å [2 more Pt at 3.54 to 3.63 Å]", "Sc2": "3 Pt (1 at 2.79 and 2 at 2.96 Å), 7 Al at 2.95 to 3.25 Å, 3 Ge (2 at 3.18 and 1 at 3.22 Å) and 2 Sc at 3.64 and 3.66 Å [2 more Pt at 3.51 to 3.63 Å]", "Pt1": "5 Al (1 at 2.54, 2 at 2.55 and 2 at 2.59 Å), 1 Ge at 2.57 Å and 3 Sc (1 at 2.74 and 2 at 3.00 Å)", "Pt2": "4 Al (1 at 2.49, 1 at 2.51 and 2 at 2.58 Å), 2 Ge at 2.62 Å and 3 Sc (1 at 2.79 and 2 at 2.96 Å)", "Al1": "3 Pt (1 at 2.54 and 2 at 2.58 Å), 1 Ge at 2.70 Å, 3 Al (1 at 2.82 and 2 at 3.08 Å) and 5 Sc (2 at 2.98, 1 at 3.10 and 2 at 3.25 Å)", "Al2": "3 Pt (1 at 2.51 and 2 at 2.55 Å), 1 Ge at 2.60 Å, 1 Al at 2.66 Å and 5 Sc (2 at 2.95, 1 at 3.11 and 2 at 3.23 Å) [2 more Ge at 3.22 Å]", "Al3": "3 Pt (1 at 2.49 and 2 at 2.59 Å), 4 Al (1 at 2.66, 1 at 2.82 and 2 at 3.08 Å) and 5 Sc (2 at 2.97, 1 at 3.11 and 2 at 3.25 Å)", "Ge": "3 Pt (1 at 2.57 and 2 at 2.62 Å), 2 Al at 2.60 and 2.70 Å and 5 Sc (2 at 2.90, 2 at 3.18 and 1 at 3.22 Å) [2 more Al at 3.22 Å]"}, "shortest_distances_of_other_pairs_Å": {"Pt–Pt": 3.98}, "lowest_mixture_of_other_formulas": [{"formula": "Pt2Al3", "space_group": "P-3m1", "share_of_atoms": 0.312, "formation_energy_eV_per_atom": -1.083, "structure_is_from": "the Materials Project"}, {"formula": "ScPtAl", "space_group": "Pnma", "share_of_atoms": 0.281, "formation_energy_eV_per_atom": -1.232, "structure_is_by_analogy": true}, {"formula": "Sc3PtAl3Ge2", "space_group": "P-62m", "share_of_atoms": 0.281, "formation_energy_eV_per_atom": -0.948, "structure_is_from": "OQMD"}, {"formula": "ScGe", "space_group": "Cmcm", "share_of_atoms": 0.125, "formation_energy_eV_per_atom": -0.895, "structure_is_from": "the Materials Project"}], "energy_above_that_mixture_meV_per_atom": 59}, "structure": {"cell": {"a": 9.781, "b": 4.183, "c": 6.676, "beta": 90.56}, "sites": [["Sc", "2a", 0, 0, 0], ["Sc", "2a", 0.1516, 0, 0.5039], ["Pt", "2a", 0.2806, 0, 0.9959], ["Pt", "2a", 0.8662, 0, 0.5053], ["Al", "2a", 0.4357, 0, 0.303], ["Al", "2a", 0.7108, 0, 0.8032], ["Al", "2a", 0.7149, 0, 0.2023], ["Ge", "2a", 0.452, 0, 0.7074]], "relaxed_in": "r²SCAN", "before_relaxation": {"source": "a calculated one from the Open Quantum Materials Database", "space_group": "Cm", "cell": {"a": 9.832, "b": 4.213, "c": 6.683, "beta": 90.56}, "sites": [["Sc", "2a", 0, 0, 0], ["Sc", "2a", 0.1538, 0, 0.5019], ["Pt", "2a", 0.28, 0, 0.9975], ["Pt", "2a", 0.8678, 0, 0.5047], ["Al", "2a", 0.4395, 0, 0.302], ["Al", "2a", 0.7101, 0, 0.8022], ["Al", "2a", 0.7141, 0, 0.2026], ["Ge", "2a", 0.4521, 0, 0.7084]]}}, "notes_on_the_results": {"notes": ["No lower state came from starting with parallel spins."]}, "run_times": {"relaxation_and_ground_state": ["The learned potential PET-MAD, first guess at the structure, which DFT may not use (8 atoms): 15 s on 4 vCPUs (AMD EPYC).", "r²SCAN single point, 4 runs (8 atoms): from 13 s (72 k-points, spin-polarised) to 24 s (240 k-points, spin-polarised, light settings) on 4 vCPUs (AMD EPYC), summing to 73 s.", "r²SCAN single point (8 atoms, 750 k-points): 11 s on 16 vCPUs (AMD EPYC).", "r²SCAN relaxation (8 atoms, 288 k-points, 6 steps): 17 s on 16 vCPUs (AMD EPYC).", "r²SCAN single point with band energies (8 atoms, 320 k-points, bands at 424 k-points): 14 s on 16 vCPUs (AMD EPYC).", "r²SCAN single point with density of states (8 atoms, 162 k-points, 1,296-point k-mesh for the density of states): 10 s on 16 vCPUs (AMD EPYC).", "r²SCAN+SOC single point with density of states (8 atoms, 162 k-points, 1,296-point k-mesh for the density of states): 34 s on 16 vCPUs (AMD EPYC).", "Together these used 29 vCPU-minutes."]}}